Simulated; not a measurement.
{"formula": "Zr3RuN", "space_group": "Cmcm", "property": "electric field gradients and quadrupole couplings", "method": {"name": "r²SCAN", "program": "dft", "known_error": "In our tests on 74 crystals, 83 quadrupole couplings of various elements lay typically 10% from the measured ones, and within 25% four times in five, though small ones can be far off."}, "notes": ["The gradients are for atoms at rest. Vzz is the tensor's principal value of largest size. A coupling is the size of eQVzz/h, for the isotope's tabulated quadrupole moment Q (Stone, IAEA, INDC(NDS)-0833, 2021). A site's number counts its element's sites in the structure's order."], "caution": "Some of these results are doubtful; see the notes after them.", "values": {"sites": {"Zr1": {"Vzz_1e21_V_per_m2": 7.82, "asymmetry": 0.48, "isotope": "91Zr", "quadrupole_coupling_size_MHz": 33.3, "highest_NQR_line_MHz": 9.59}, "Zr2": {"Vzz_1e21_V_per_m2": 6.18, "asymmetry": 0.48, "isotope": "91Zr", "quadrupole_coupling_size_MHz": 26.3, "highest_NQR_line_MHz": 7.58}, "Ru": {"Vzz_1e21_V_per_m2": 7.08, "asymmetry": 0.79, "isotope": "101Ru", "quadrupole_coupling_size_MHz": 78.8, "highest_NQR_line_MHz": 21.6}, "N": {"Vzz_1e21_V_per_m2": 0.54, "asymmetry": 0.76, "Vzz_axis": "along a", "isotope": "14N", "quadrupole_coupling_size_MHz": 0.266, "highest_NQR_line_MHz": 0.25}}}, "structure": {"cell": {"a": 3.296, "b": 11.6, "c": 8.784}, "sites": [["Zr", "4c", 0, 0.0572, 0.25], ["Zr", "8f", 0, 0.3691, 0.0587], ["Ru", "4c", 0, 0.744, 0.25], ["N", "4a", 0, 0, 0]], "relaxed_in": "r²SCAN", "starting_structure": "a calculated one from the Alexandria database"}, "ground_state": {"method": "r²SCAN", "program": "dft", "energy_above_hull_meV_per_atom": 57, "magnetic_order": "none"}, "notes_on_the_results": {"notes": ["By Löwdin's projections, N's p orbital along the axis of Vzz holds 1.40 electrons, and the two across it 1.42 each on average. These counts move charge from anions to cations, so they compare only between sites with like neighbours, and to about 0.03 electron. In our tests an imbalance of under 0.2 electron followed the gradient poorly.", "At Zr1, Zr2 and Ru, a coarser mesh of k-points may change the gradient by up to a quarter, or by 0.04 × 10²¹ V/m² where it is small."]}, "run_times": {"this_property": ["r²SCAN single point with electric field gradients, 2 runs (10 atoms): 11 s (1,176 k-points) and 19 s (2,430 k-points) on 16 vCPUs (AMD EPYC).", "r²SCAN single point (10 atoms, 600 k-points): 35 s on 4 vCPUs (AMD EPYC).", "Together these used 10 vCPU-minutes."]}}